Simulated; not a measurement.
{"formula": "K2Ti6O13", "space_group": "C2/m", "property": "the gap in a hybrid that is tuned to an exact condition in this crystal", "method": {"name": "an optimally tuned hybrid, starting from the crystal as relaxed in r²SCAN", "program": "Our DFT code; Quantum ESPRESSO 7.5 and the patched development version 8.0dev_s227 for the tuning; Wannier90 4.0.3", "run_in": "an optimally tuned hybrid", "in_general": "It is a PBE-based variant of Wing et al.'s hybrid (arXiv:2012.03278). Exact exchange has a share 1/ε∞ at long range. At short range it is tuned until removing an electron from a valence Wannier function costs its level's depth. Elements beyond Ni bring spin–orbit coupling. On 16 simple solids' measured cells, ours missed measured gaps by 0.13 eV on average, 0.4 at worst, allowing for omitted zero-point motion. Quantum ESPRESSO gives the energies, Wannier90 the function, pydefect the images' term and our DFT code the bands. Our own scripts find the share and the function's level and spread, and take spin–orbit coupling and off-mesh edges from a simpler hybrid.", "caveats": ["With r²SCAN's permittivity in place of a hybrid's, this version's gaps lay 0.1 eV under the published method's on average in 16 solids, and 0.3 eV under at most."]}, "notes": ["The crystal as relaxed in r²SCAN was calculated, with no atom moved, in a hybrid based on PBE whose share of exact exchange changes smoothly with the distance between electrons, from one value to another, and is half-way at 1.3 Å. That distance, set by a range parameter of 0.2 per bohr, is held fixed. Quantum ESPRESSO and Wannier90 tuned the share, and our DFT code gave the bands.", "The share at short range was tuned on a Wannier function of the topmost isolated valence bands (39 per formula unit), the one whose mean level was highest in a first trial. Its centre is at O, and its spread is 1.12 Å²."], "structure": {"cell": {"a": 15.625, "b": 3.787, "c": 9.138, "beta": 99.81}, "sites": [["K", "4i", 0.4545, 0, 0.2448], ["Ti", "4i", 0.1146, 0, 0.0965], ["Ti", "4i", 0.1709, 0, 0.4376], ["Ti", "4i", 0.2319, 0, 0.7761], ["O", "2a", 0, 0, 0], ["O", "4i", 0.0779, 0, 0.2908], ["O", "4i", 0.1346, 0, 0.6159], ["O", "4i", 0.1669, 0, 0.9157], ["O", "4i", 0.2392, 0, 0.2406], ["O", "4i", 0.2965, 0, 0.5716], ["O", "4i", 0.3581, 0, 0.887]], "relaxed_in": "r²SCAN", "starting_structure": "a measured one from the Crystallography Open Database"}, "values": {"band_gap_by_the_optimally_tuned_hybrid_in_eV": 4.81, "excess_of_the_least_direct_gap_over_the_band_gap_by_the_optimally_tuned_hybrid_in_eV": 0.07, "tuned_share_of_exact_exchange_at_short_range_in_%": 19.9, "spread_of_the_Wannier_function_that_it's_tuned_on_in_Å²": 1.12}, "notes_on_the_results": {"notes": ["At long range the share is 20.9%, the inverse of the electronic permittivity, which by perturbation theory in r²SCAN is 4.79, the mean of the principal values 4.21, 4.85 and 5.31.", "In exact theory, taking an electron out of the highest filled level costs just that level's depth. A solid's bands are too spread out to show whether a hybrid obeys this, so it is asked of the function. In a cell of 63 atoms, with 0.47 eV added for the hole's periodic images, taking the electron out cost 0.03 eV less than the depth at a share of 21%, and 0.25 eV less than the depth at a share of 28%. A straight line through those gives the tuned share, 19.9%. An error of a tenth in the images' term would move that by 1.6 points.", "Band gap in the tuned hybrid, without spin–orbit coupling: 4.81 eV, indirect, from the zone-boundary point k = (0.5, 0.5, −0.5) to Γ. The least direct gap is 4.88 eV, at a point near k = (1, 0.38, 0). Here k is in the reciprocal axes of the conventional cell."]}, "run_times": {"this_calculation": ["Our DFT code, r²SCAN DFPT permittivity and Born charges with their ground state (21 atoms, 36 k-points, further k-points of its own for the field's response): 15 s on 16 vCPUs (AMD EPYC).", "pydefect, image-charge correction: 2 s on 4 vCPUs (Intel Xeon).", "Our DFT code, PBE-based global hybrid single point with band energies (21 atoms, 25 k-points, bands at 8 k-points): 91 s on 16 vCPUs (AMD EPYC).", "Our DFT code, range-separated hybrid single point (21 atoms, 25 k-points): 31 s on 16 vCPUs (AMD EPYC)."]}}